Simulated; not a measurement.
{"material": "amorphous Sc₀.₈Si₀.₂O₁.₁₆N₀.₂₉ on GaN", "family": "amorphous insulators on GaN and silicon carbide", "design": {"channel": "GaN", "host": "Sc", "guest": "Si", "share": 0.2, "nitrogen": 0.2}, "what": "one periodic stack of amorphous Sc₀.₈Si₀.₂O₁.₁₆N₀.₂₉ and GaN(0001), with two interfaces", "formula": "Ga120Sc40H18N136O65Si10", "method": "Quenched from the melt with the learned potential PET-MAD, and partly relaxed in r²SCAN with the channel's inner planes held. The barriers use this stack's line-up, HSE06 edges for the channel, and dielectric-dependent PBE0 edges for the vibrating glass. The channel is two mirrored halves, whose backs are capped with hydrogen and face each other across a gap.", "check_against_measurements": {"summary": "Barriers for holes were compared with 18 photoemission values from three groups, mostly of simple oxides on GaN. A change of insulator within one group's values was 0.63 eV off, against 1.03 eV for predicting no change, but among the metal oxides alone it was hardly better than predicting no change. Barriers for electrons failed the same check (1.6 eV off, no better than no change), and oxynitrides, the interface's own dipole and the other properties are unchecked.", "properties": {"barrier for holes": {"bar": "missed, with an error in a change of 0.63 eV, where 0.5 was allowed and predicting no change gives 1.03", "least_change_taken_as_resolved": "0.65 eV"}}, "failed": {"barrier for electrons": "an error in a change of 1.63 eV, against a bar of 0.50 and 1.60 for predicting no change"}}, "known_limit": "Against 12 measured cases on GaN and SiC, ten of this method's conduction edges were within about 0.8 eV, as often high as low. MgO's was about 3 eV too low, and that of an oxide of Al and Ti 1.5 eV too high. So a change in the barrier for electrons between insulators was no better than predicting none.", "caveats": ["By our own rule, a cell is partly crystallised if its cations' strongest Bragg peak is over half a perfect crystal's. Glassy ones have 0.15 to 0.4 of it, and some lie between.", "The hybrid's gaps of these glasses can miss those of real films by about 2 eV either way. Silica's is 9.9 eV against a measured 8.9 (Afanas'ev and Stesmans, 2000), and MgO's barriers on GaN are 2.3 eV for holes and 0.1 for electrons, against a measured 1.2 and 2.8 (Supardan and colleagues, 2019)."], "quench_ps": 13.8, "partly_crystallised": false, "strongest_bragg_peak_of_the_cations": 0.267, "barriers_ev": {"electrons": 1.877, "holes": -0.18}, "r2scan_gap_at_one_k_point_ev": 1.836, "largest_force_left_ev_angstrom": 0.056, "structure_from_learned_potential": {"lattice_angstrom": [[9.567, 5.524, 0.0], [-9.567, 5.524, 0.0], [0.0, 0.0, 46.981]], "sites_fractional": [["Ga", 0.0017, 0.5003, 0.5967], ["Ga", 0.1664, 0.8405, 0.5976], ["Ga", 0.0053, 0.0041, 0.5969], ["Ga", 0.1666, 0.3324, 0.5972], ["Ga", 0.338, 0.6702, 0.5891], ["Ga", 0.3393, 0.1699, 0.5976], ["Ga", 0.5048, 0.4979, 0.5968], ["Ga", 0.6713, 0.8379, 0.5998], ["Ga", 0.4956, 0.9999, 0.5992], ["Ga", 0.6692, 0.3316, 0.5957], ["Ga", 0.8347, 0.668, 0.597], ["Ga", 0.8302, 0.1608, 0.6011], ["N", 0.1683, 0.6688, 0.5836], ["N", 0.3334, 0.002, 0.5833], ["N", 0.1727, 0.1709, 0.5833], ["N", 0.3362, 0.5004, 0.584], ["N", 0.5048, 0.8371, 0.5834], ["N", 0.5037, 0.3338, 0.5825], ["N", 0.6681, 0.6695, 0.5841], ["N", 0.8364, 0.0016, 0.584], ["N", 0.6653, 0.1614, 0.5841], ["N", 0.8371, 0.5023, 0.5834], ["N", 0.9996, 0.8345, 0.5833], ["N", 0.9985, 0.3313, 0.5848], ["Ga", 0.1649, 0.667, 0.5411], ["Ga", 0.334, 0.0007, 0.5421], ["Ga", 0.1676, 0.1667, 0.5419], ["Ga", 0.3337, 0.4979, 0.5411], ["Ga", 0.5036, 0.8367, 0.5414], ["Ga", 0.5002, 0.3327, 0.5415], ["Ga", 0.6672, 0.6678, 0.5424], ["Ga", 0.8338, 0.0007, 0.5427], ["Ga", 0.6669, 0.1654, 0.5426], ["Ga", 0.8334, 0.5004, 0.5417], ["Ga", 0.9998, 0.8337, 0.5419], ["Ga", 0.9986, 0.3317, 0.5426], ["N", 0.0, 0.5, 0.5283], ["N", 0.1667, 0.8333, 0.5283], ["N", 0.0, 0.0, 0.5283], ["N", 0.1667, 0.3333, 0.5283], ["N", 0.3333, 0.6667, 0.5283], ["N", 0.3333, 0.1667, 0.5283], ["N", 0.5, 0.5, 0.5283], ["N", 0.6667, 0.8333, 0.5283], ["N", 0.5, 0.0, 0.5283], ["N", 0.6667, 0.3333, 0.5283], ["N", 0.8333, 0.6667, 0.5283], ["N", 0.8333, 0.1667, 0.5283], ["Ga", 0.0, 0.5, 0.4866], ["Ga", 0.1667, 0.8333, 0.4866], ["Ga", 0.0, 0.0, 0.4866], ["Ga", 0.1667, 0.3333, 0.4866], ["Ga", 0.3333, 0.6667, 0.4866], ["Ga", 0.3333, 0.1667, 0.4866], ["Ga", 0.5, 0.5, 0.4866], ["Ga", 0.6667, 0.8333, 0.4866], ["Ga", 0.5, 0.0, 0.4866], ["Ga", 0.6667, 0.3333, 0.4866], ["Ga", 0.8333, 0.6667, 0.4866], ["Ga", 0.8333, 0.1667, 0.4866], ["N", 0.1667, 0.6667, 0.473], ["N", 0.3333, 1.0, 0.473], ["N", 0.1667, 0.1667, 0.473], ["N", 0.3333, 0.5, 0.473], ["N", 0.5, 0.8333, 0.473], ["N", 0.5, 0.3333, 0.473], ["N", 0.6667, 0.6667, 0.473], ["N", 0.8333, 1.0, 0.473], ["N", 0.6667, 0.1667, 0.473], ["N", 0.8333, 0.5, 0.473], ["N", 0.0, 0.8333, 0.473], ["N", 1.0, 0.3333, 0.473], ["Ga", 0.1667, 0.6667, 0.4314], ["Ga", 0.3333, 1.0, 0.4314], ["Ga", 0.1667, 0.1667, 0.4314], ["Ga", 0.3333, 0.5, 0.4314], ["Ga", 0.5, 0.8333, 0.4314], ["Ga", 0.5, 0.3333, 0.4314], ["Ga", 0.6667, 0.6667, 0.4314], ["Ga", 0.8333, 1.0, 0.4314], ["Ga", 0.6667, 0.1667, 0.4314], ["Ga", 0.8333, 0.5, 0.4314], ["Ga", 0.0, 0.8333, 0.4314], ["Ga", 1.0, 0.3333, 0.4314], ["N", 0.0, 0.5, 0.4177], ["N", 0.1667, 0.8333, 0.4177], ["N", 0.0, 0.0, 0.4177], ["N", 0.1667, 0.3333, 0.4177], ["N", 0.3333, 0.6667, 0.4177], ["N", 0.3333, 0.1667, 0.4177], ["N", 0.5, 0.5, 0.4177], ["N", 0.6667, 0.8333, 0.4177], ["N", 0.5, 0.0, 0.4177], ["N", 0.6667, 0.3333, 0.4177], ["N", 0.8333, 0.6667, 0.4177], ["N", 0.8333, 0.1667, 0.4177], ["Ga", 0.0, 0.5, 0.3761], ["Ga", 0.1667, 0.8333, 0.3761], ["Ga", 0.0, 0.0, 0.3761], ["Ga", 0.1667, 0.3333, 0.3761], ["Ga", 0.3333, 0.6667, 0.3761], ["Ga", 0.3333, 0.1667, 0.3761], ["Ga", 0.5, 0.5, 0.3761], ["Ga", 0.6667, 0.8333, 0.3761], ["Ga", 0.5, 0.0, 0.3761], ["Ga", 0.6667, 0.3333, 0.3761], ["Ga", 0.8333, 0.6667, 0.3761], ["Ga", 0.8333, 0.1667, 0.3761], ["N", 0.1667, 0.6667, 0.3625], ["N", 0.3333, 1.0, 0.3625], ["N", 0.1667, 0.1667, 0.3625], ["N", 0.3333, 0.5, 0.3625], ["N", 0.5, 0.8333, 0.3625], ["N", 0.5, 0.3333, 0.3625], ["N", 0.6667, 0.6667, 0.3625], ["N", 0.8333, 1.0, 0.3625], ["N", 0.6667, 0.1667, 0.3625], ["N", 0.8333, 0.5, 0.3625], ["N", 0.0, 0.8333, 0.3625], ["N", 1.0, 0.3333, 0.3625], ["H", 0.3333, 1.0, 0.3407], ["H", 0.1667, 0.1667, 0.3407], ["H", 0.3333, 0.5, 0.3407], ["H", 0.5, 0.8333, 0.3407], ["H", 0.6667, 0.6667, 0.3407], ["H", 0.6667, 0.1667, 0.3407], ["H", 0.8333, 0.5, 0.3407], ["H", 0.0, 0.8333, 0.3407], ["H", 1.0, 0.3333, 0.3407], ["Ga", 0.9977, 0.4971, 0.0038], ["Ga", 0.1672, 0.8285, 0.9991], ["Ga", 0.9982, 0.9999, 0.0007], ["Ga", 0.1639, 0.3333, 0.9999], ["Ga", 0.333, 0.6667, 0.0036], ["Ga", 0.3302, 0.1632, 0.9989], ["Ga", 0.4971, 0.4983, 0.9997], ["Ga", 0.6678, 0.8347, 0.9996], ["Ga", 0.4965, 0.0012, 0.9993], ["Ga", 0.662, 0.3305, 0.0008], ["Ga", 0.8275, 0.6623, 0.0008], ["Ga", 0.8302, 0.1639, 0.9992], ["N", 0.1659, 0.666, 0.0155], ["N", 0.3279, 0.9976, 0.0135], ["N", 0.1658, 0.1672, 0.013], ["N", 0.3317, 0.498, 0.0137], ["N", 0.5011, 0.8348, 0.0136], ["N", 0.4944, 0.3314, 0.0134], ["N", 0.662, 0.665, 0.0134], ["N", 0.832, 0.9983, 0.0139], ["N", 0.6641, 0.1652, 0.0142], ["N", 0.8294, 0.4976, 0.0139], ["N", 0.9991, 0.8305, 0.0126], ["N", 0.9979, 0.3294, 0.0145], ["Ga", 0.1668, 0.6676, 0.0564], ["Ga", 0.3328, 0.9998, 0.055], ["Ga", 0.1671, 0.1668, 0.055], ["Ga", 0.3332, 0.499, 0.0556], ["Ga", 0.5013, 0.8347, 0.0554], ["Ga", 0.4989, 0.3328, 0.0551], ["Ga", 0.6658, 0.6667, 0.0552], ["Ga", 0.8332, 1.0, 0.0553], ["Ga", 0.6666, 0.1663, 0.0552], ["Ga", 0.8322, 0.4995, 0.0557], ["Ga", 0.0006, 0.8332, 0.0549], ["Ga", 0.9997, 0.3318, 0.0557], ["N", 0.0, 0.5, 0.0689], ["N", 0.1667, 0.8333, 0.0689], ["N", 0.0, 0.0, 0.0689], ["N", 0.1667, 0.3333, 0.0689], ["N", 0.3333, 0.6667, 0.0689], ["N", 0.3333, 0.1667, 0.0689], ["N", 0.5, 0.5, 0.0689], ["N", 0.6667, 0.8333, 0.0689], ["N", 0.5, 0.0, 0.0689], ["N", 0.6667, 0.3333, 0.0689], ["N", 0.8333, 0.6667, 0.0689], ["N", 0.8333, 0.1667, 0.0689], ["Ga", 0.0, 0.5, 0.1106], ["Ga", 0.1667, 0.8333, 0.1106], ["Ga", 0.0, 0.0, 0.1106], ["Ga", 0.1667, 0.3333, 0.1106], ["Ga", 0.3333, 0.6667, 0.1106], ["Ga", 0.3333, 0.1667, 0.1106], ["Ga", 0.5, 0.5, 0.1106], ["Ga", 0.6667, 0.8333, 0.1106], ["Ga", 0.5, 0.0, 0.1106], ["Ga", 0.6667, 0.3333, 0.1106], ["Ga", 0.8333, 0.6667, 0.1106], ["Ga", 0.8333, 0.1667, 0.1106], ["N", 0.1667, 0.6667, 0.1242], ["N", 0.3333, 1.0, 0.1242], ["N", 0.1667, 0.1667, 0.1242], ["N", 0.3333, 0.5, 0.1242], ["N", 0.5, 0.8333, 0.1242], ["N", 0.5, 0.3333, 0.1242], ["N", 0.6667, 0.6667, 0.1242], ["N", 0.8333, 1.0, 0.1242], ["N", 0.6667, 0.1667, 0.1242], ["N", 0.8333, 0.5, 0.1242], ["N", 0.0, 0.8333, 0.1242], ["N", 1.0, 0.3333, 0.1242], ["Ga", 0.1667, 0.6667, 0.1658], ["Ga", 0.3333, 1.0, 0.1658], ["Ga", 0.1667, 0.1667, 0.1658], ["Ga", 0.3333, 0.5, 0.1658], ["Ga", 0.5, 0.8333, 0.1658], ["Ga", 0.5, 0.3333, 0.1658], ["Ga", 0.6667, 0.6667, 0.1658], ["Ga", 0.8333, 1.0, 0.1658], ["Ga", 0.6667, 0.1667, 0.1658], ["Ga", 0.8333, 0.5, 0.1658], ["Ga", 0.0, 0.8333, 0.1658], ["Ga", 1.0, 0.3333, 0.1658], ["N", 0.0, 0.5, 0.1795], ["N", 0.1667, 0.8333, 0.1795], ["N", 0.0, 0.0, 0.1795], ["N", 0.1667, 0.3333, 0.1795], ["N", 0.3333, 0.6667, 0.1795], ["N", 0.3333, 0.1667, 0.1795], ["N", 0.5, 0.5, 0.1795], ["N", 0.6667, 0.8333, 0.1795], ["N", 0.5, 0.0, 0.1795], ["N", 0.6667, 0.3333, 0.1795], ["N", 0.8333, 0.6667, 0.1795], ["N", 0.8333, 0.1667, 0.1795], ["Ga", 0.0, 0.5, 0.2211], ["Ga", 0.1667, 0.8333, 0.2211], ["Ga", 0.0, 0.0, 0.2211], ["Ga", 0.1667, 0.3333, 0.2211], ["Ga", 0.3333, 0.6667, 0.2211], ["Ga", 0.3333, 0.1667, 0.2211], ["Ga", 0.5, 0.5, 0.2211], ["Ga", 0.6667, 0.8333, 0.2211], ["Ga", 0.5, 0.0, 0.2211], ["Ga", 0.6667, 0.3333, 0.2211], ["Ga", 0.8333, 0.6667, 0.2211], ["Ga", 0.8333, 0.1667, 0.2211], ["N", 0.1667, 0.6667, 0.2347], ["N", 0.3333, 1.0, 0.2347], ["N", 0.1667, 0.1667, 0.2347], ["N", 0.3333, 0.5, 0.2347], ["N", 0.5, 0.8333, 0.2347], ["N", 0.5, 0.3333, 0.2347], ["N", 0.6667, 0.6667, 0.2347], ["N", 0.8333, 1.0, 0.2347], ["N", 0.6667, 0.1667, 0.2347], ["N", 0.8333, 0.5, 0.2347], ["N", 0.0, 0.8333, 0.2347], ["N", 1.0, 0.3333, 0.2347], ["H", 0.3333, 1.0, 0.2565], ["H", 0.1667, 0.1667, 0.2565], ["H", 0.3333, 0.5, 0.2565], ["H", 0.5, 0.8333, 0.2565], ["H", 0.6667, 0.6667, 0.2565], ["H", 0.6667, 0.1667, 0.2565], ["H", 0.8333, 0.5, 0.2565], ["H", 0.0, 0.8333, 0.2565], ["H", 1.0, 0.3333, 0.2565], ["N", 0.4603, 0.9584, 0.6389], ["O", 0.1664, 0.7749, 0.8427], ["Si", 0.9951, 0.8637, 0.8904], ["Sc", 0.714, 0.8695, 0.7213], ["Si", 0.7188, 0.0314, 0.8301], ["O", 0.364, 0.2986, 0.6874], ["O", 0.2923, 0.3367, 0.785], ["O", 0.9521, 0.6347, 0.6992], ["Sc", 0.3324, 0.498, 0.9344], ["O", 0.4435, 0.4624, 0.7361], ["O", 0.4988, 0.3952, 0.8585], ["O", 0.5966, 0.6704, 0.8677], ["Sc", 0.3318, 0.2203, 0.8732], ["O", 0.6696, 0.8377, 0.9592], ["Sc", 0.8917, 0.3386, 0.8351], ["O", 0.3589, 0.1736, 0.7496], ["O", 0.007, 0.5062, 0.6376], ["Si", 0.7028, 0.3087, 0.7215], ["Si", 0.4294, 0.0814, 0.739], ["O", 0.6485, 0.9971, 0.9118], ["O", 0.0117, 0.7249, 0.9008], ["O", 0.3268, 0.6711, 0.8613], ["O", 0.3588, 0.8499, 0.9074], ["O", 0.7955, 0.7975, 0.6894], ["O", 0.7027, 0.2947, 0.8633], ["Sc", 0.9479, 0.6662, 0.8356], ["N", 0.8375, 0.2972, 0.7365], ["Sc", 0.831, 0.0112, 0.9309], ["O", 0.3789, 0.0752, 0.8597], ["O", 0.5931, 0.5263, 0.6896], ["O", 0.4912, 0.4982, 0.9589], ["Sc", 0.1737, 0.4251, 0.7808], ["O", 0.6369, 0.3225, 0.962], ["N", 0.3558, 0.9438, 0.8031], ["N", 0.3414, 0.5322, 0.6895], ["O", 0.0375, 0.0308, 0.6357], ["O", 0.5109, 0.8012, 0.7101], ["O", 0.2363, 0.6354, 0.729], ["Sc", 0.1771, 0.4879, 0.6622], ["Sc", 0.6334, 0.9836, 0.6597], ["N", 0.6783, 0.8447, 0.6401], ["Sc", 0.1746, 0.6818, 0.8825], ["N", 0.8571, 0.8403, 0.912], ["O", 0.544, 0.1718, 0.7142], ["Sc", 0.827, 0.4646, 0.8896], ["O", 0.1408, 0.9938, 0.9089], ["Si", 0.4264, 0.4531, 0.7023], ["N", 0.7977, 0.9681, 0.8091], ["Sc", 0.1803, 0.1756, 0.76], ["O", 0.1836, 0.346, 0.6368], ["Sc", 0.6445, 0.3876, 0.8263], ["Si", 0.6159, 0.5404, 0.8731], ["O", 0.5276, 0.4902, 0.6355], ["Sc", 0.6762, 0.6807, 0.9335], ["O", 0.0728, 0.0388, 0.7907], ["Sc", 0.5095, 0.7756, 0.8792], ["O", 0.0214, 0.6257, 0.7568], ["O", 0.3104, 0.9233, 0.7344], ["Sc", 0.1542, 0.1636, 0.9352], ["Sc", 0.9883, 0.8169, 0.9439], ["O", 0.36, 0.1915, 0.6369], ["O", 0.0045, 0.8776, 0.8565], ["Sc", 0.3308, 0.7695, 0.8236], ["O", 0.6368, 0.5052, 0.9071], ["Sc", 0.2174, 0.9822, 0.83], ["Si", 0.352, 0.6818, 0.7022], ["Sc", 0.6652, 0.1742, 0.9408], ["O", 0.8385, 0.6694, 0.6373], ["Sc", 0.5334, 0.3374, 0.6591], ["O", 0.4897, 0.675, 0.918], ["O", 0.7696, 0.0331, 0.6945], ["Sc", 0.3301, 0.986, 0.9328], ["Sc", 1.0, 0.6732, 0.6575], ["O", 0.9922, 0.5092, 0.8658], ["Sc", 0.669, 0.6706, 0.655], ["O", 0.8459, 0.0269, 0.7489], ["O", 0.5465, 0.0923, 0.7625], ["N", 0.6757, 0.136, 0.8105], ["O", 0.8481, 0.1375, 0.8519], ["Si", 0.1652, 0.6444, 0.9505], ["Sc", 0.5594, 0.102, 0.8758], ["N", 0.1622, 0.7957, 0.9577], ["O", 0.0298, 0.5089, 0.965], ["Sc", 0.8283, 0.173, 0.7748], ["O", 0.9244, 0.749, 0.8001], ["O", 0.763, 0.5684, 0.8591], ["Sc", 0.4978, 0.331, 0.9364], ["O", 0.0932, 0.2909, 0.7464], ["O", 0.0041, 0.9984, 0.9608], ["N", 0.1617, 0.8328, 0.6375], ["O", 0.8262, 0.3381, 0.9181], ["O", 0.496, 0.2312, 0.8022], ["O", 0.0125, 0.3856, 0.6882], ["Sc", 0.0049, 0.1233, 0.8254], ["Sc", 0.8304, 0.5674, 0.7778], ["Sc", 0.871, 0.8839, 0.7808], ["O", 0.6934, 0.4342, 0.7405], ["O", 0.0491, 0.1277, 0.689], ["N", 0.4839, 0.0, 0.9597], ["O", 0.1642, 0.5645, 0.9203], ["Sc", 0.4861, 0.378, 0.7694], ["O", 0.0032, 0.1795, 0.9159], ["Sc", 0.2263, 0.7583, 0.7607], ["O", 0.1876, 0.1505, 0.8453], ["Sc", 0.8875, 0.9904, 0.6635], ["Si", 0.3049, 0.8426, 0.6507], ["N", 0.8506, 0.4744, 0.8132], ["Sc", 0.9835, 0.3304, 0.9371], ["Sc", 0.8389, 0.3294, 0.6569], ["O", 0.68, 0.3304, 0.6347], ["O", 0.2588, 0.6383, 0.7912], ["O", 0.3222, 0.1597, 0.9583], ["N", 0.831, 0.1661, 0.9597], ["Sc", 0.9473, 0.2002, 0.7143], ["O", 0.1723, 0.342, 0.9595], ["O", 0.4976, 0.1717, 0.9121], ["Sc", 0.5, 0.848, 0.9396], ["O", 0.5737, 0.9353, 0.85], ["O", 0.6341, 0.5074, 0.795], ["Sc", 0.7738, 0.6246, 0.714], ["O", 0.7759, 0.7415, 0.7465], ["Si", 0.5125, 0.0927, 0.7967], ["Sc", 0.1997, 0.1946, 0.6582], ["N", 0.8139, 0.1471, 0.6416], ["O", 0.8147, 0.6692, 0.9614], ["N", 0.2682, 0.7149, 0.674], ["O", 0.3246, 0.3254, 0.9128], ["N", 0.0022, 0.2907, 0.8044], ["O", 0.7329, 0.3663, 0.6884], ["Sc", 0.0108, 0.5148, 0.7219], ["O", 0.3174, 0.6619, 0.9629]]}, "structure_after_r2scan": {"lattice_angstrom": [[9.567, 5.524, 0.0], [-9.567, 5.524, 0.0], [0.0, 0.0, 46.981]], "sites_fractional": [["Ga", 0.0008, 0.5004, 0.5968], ["Ga", 0.1663, 0.8409, 0.5974], ["Ga", 0.0052, 0.0045, 0.5971], ["Ga", 0.1664, 0.3328, 0.5974], ["Ga", 0.338, 0.6707, 0.5894], ["Ga", 0.3392, 0.1705, 0.5978], ["Ga", 0.505, 0.4986, 0.5969], ["Ga", 0.6713, 0.8385, 0.5995], ["Ga", 0.4947, 0.9997, 0.599], ["Ga", 0.6687, 0.3322, 0.5957], ["Ga", 0.8345, 0.6684, 0.5969], ["Ga", 0.8288, 0.1607, 0.6011], ["N", 0.168, 0.6689, 0.5836], ["N", 0.3332, 0.0027, 0.5831], ["N", 0.1726, 0.1714, 0.5834], ["N", 0.3362, 0.5008, 0.5839], ["N", 0.5047, 0.8376, 0.5832], ["N", 0.5034, 0.3342, 0.5824], ["N", 0.6683, 0.6698, 0.5838], ["N", 0.837, 0.0024, 0.584], ["N", 0.6644, 0.1618, 0.5839], ["N", 0.8368, 0.5027, 0.5832], ["N", 0.9994, 0.8352, 0.5832], ["N", 0.9983, 0.3318, 0.5847], ["Ga", 0.1649, 0.667, 0.5413], ["Ga", 0.334, 0.0011, 0.5422], ["Ga", 0.1677, 0.1668, 0.5422], ["Ga", 0.3337, 0.4979, 0.5414], ["Ga", 0.5036, 0.8368, 0.5415], ["Ga", 0.5002, 0.3327, 0.5417], ["Ga", 0.6673, 0.668, 0.5425], ["Ga", 0.834, 0.0009, 0.5428], ["Ga", 0.6667, 0.1654, 0.5427], ["Ga", 0.8333, 0.5005, 0.5419], ["Ga", 0.9996, 0.8339, 0.542], ["Ga", 0.9985, 0.3317, 0.5428], ["N", 0.0, 0.5, 0.5283], ["N", 0.1667, 0.8333, 0.5283], ["N", 0.0, 0.0, 0.5283], ["N", 0.1667, 0.3333, 0.5283], ["N", 0.3333, 0.6667, 0.5283], ["N", 0.3333, 0.1667, 0.5283], ["N", 0.5, 0.5, 0.5283], ["N", 0.6667, 0.8333, 0.5283], ["N", 0.5, 0.0, 0.5283], ["N", 0.6667, 0.3333, 0.5283], ["N", 0.8333, 0.6667, 0.5283], ["N", 0.8333, 0.1667, 0.5283], ["Ga", 0.0, 0.5, 0.4866], ["Ga", 0.1667, 0.8333, 0.4866], ["Ga", 0.0, 0.0, 0.4866], ["Ga", 0.1667, 0.3333, 0.4866], ["Ga", 0.3333, 0.6667, 0.4866], ["Ga", 0.3333, 0.1667, 0.4866], ["Ga", 0.5, 0.5, 0.4866], ["Ga", 0.6667, 0.8333, 0.4866], ["Ga", 0.5, 0.0, 0.4866], ["Ga", 0.6667, 0.3333, 0.4866], ["Ga", 0.8333, 0.6667, 0.4866], ["Ga", 0.8333, 0.1667, 0.4866], ["N", 0.1667, 0.6667, 0.473], ["N", 0.3333, 1.0, 0.473], ["N", 0.1667, 0.1667, 0.473], ["N", 0.3333, 0.5, 0.473], ["N", 0.5, 0.8333, 0.473], ["N", 0.5, 0.3333, 0.473], ["N", 0.6667, 0.6667, 0.473], ["N", 0.8333, 1.0, 0.473], ["N", 0.6667, 0.1667, 0.473], ["N", 0.8333, 0.5, 0.473], ["N", 0.0, 0.8333, 0.473], ["N", 1.0, 0.3333, 0.473], ["Ga", 0.1667, 0.6667, 0.4314], ["Ga", 0.3333, 1.0, 0.4314], ["Ga", 0.1667, 0.1667, 0.4314], ["Ga", 0.3333, 0.5, 0.4314], ["Ga", 0.5, 0.8333, 0.4314], ["Ga", 0.5, 0.3333, 0.4314], ["Ga", 0.6667, 0.6667, 0.4314], ["Ga", 0.8333, 1.0, 0.4314], ["Ga", 0.6667, 0.1667, 0.4314], ["Ga", 0.8333, 0.5, 0.4314], ["Ga", 0.0, 0.8333, 0.4314], ["Ga", 1.0, 0.3333, 0.4314], ["N", 0.0, 0.5, 0.4177], ["N", 0.1667, 0.8333, 0.4177], ["N", 0.0, 0.0, 0.4177], ["N", 0.1667, 0.3333, 0.4177], ["N", 0.3333, 0.6667, 0.4177], ["N", 0.3333, 0.1667, 0.4177], ["N", 0.5, 0.5, 0.4177], ["N", 0.6667, 0.8333, 0.4177], ["N", 0.5, 0.0, 0.4177], ["N", 0.6667, 0.3333, 0.4177], ["N", 0.8333, 0.6667, 0.4177], ["N", 0.8333, 0.1667, 0.4177], ["Ga", 0.0, 0.5, 0.3761], ["Ga", 0.1667, 0.8333, 0.3761], ["Ga", 0.0, 0.0, 0.3761], ["Ga", 0.1667, 0.3333, 0.3761], ["Ga", 0.3333, 0.6667, 0.3761], ["Ga", 0.3333, 0.1667, 0.3761], ["Ga", 0.5, 0.5, 0.3761], ["Ga", 0.6667, 0.8333, 0.3761], ["Ga", 0.5, 0.0, 0.3761], ["Ga", 0.6667, 0.3333, 0.3761], ["Ga", 0.8333, 0.6667, 0.3761], ["Ga", 0.8333, 0.1667, 0.3761], ["N", 0.1667, 0.6667, 0.3625], ["N", 0.3333, 1.0, 0.3625], ["N", 0.1667, 0.1667, 0.3625], ["N", 0.3333, 0.5, 0.3625], ["N", 0.5, 0.8333, 0.3625], ["N", 0.5, 0.3333, 0.3625], ["N", 0.6667, 0.6667, 0.3625], ["N", 0.8333, 1.0, 0.3625], ["N", 0.6667, 0.1667, 0.3625], ["N", 0.8333, 0.5, 0.3625], ["N", 0.0, 0.8333, 0.3625], ["N", 1.0, 0.3333, 0.3625], ["H", 0.3333, 1.0, 0.3407], ["H", 0.1667, 0.1667, 0.3407], ["H", 0.3333, 0.5, 0.3407], ["H", 0.5, 0.8333, 0.3407], ["H", 0.6667, 0.6667, 0.3407], ["H", 0.6667, 0.1667, 0.3407], ["H", 0.8333, 0.5, 0.3407], ["H", 0.0, 0.8333, 0.3407], ["H", 1.0, 0.3333, 0.3407], ["Ga", 0.9983, 0.4973, 0.0035], ["Ga", 0.1684, 0.8283, 0.9988], ["Ga", 0.999, 0.0013, 0.0008], ["Ga", 0.1644, 0.3337, 0.9995], ["Ga", 0.3331, 0.6664, 0.0037], ["Ga", 0.3312, 0.1641, 0.9985], ["Ga", 0.4979, 0.4984, 0.9994], ["Ga", 0.6688, 0.835, 0.0001], ["Ga", 0.4972, 0.0026, 0.999], ["Ga", 0.6629, 0.3309, 0.0002], ["Ga", 0.8276, 0.6623, 0.0007], ["Ga", 0.831, 0.1651, 0.9986], ["N", 0.1663, 0.6659, 0.0155], ["N", 0.3283, 0.9983, 0.0134], ["N", 0.1672, 0.1682, 0.013], ["N", 0.3325, 0.4981, 0.0137], ["N", 0.5013, 0.835, 0.0135], ["N", 0.4957, 0.3318, 0.0132], ["N", 0.6625, 0.665, 0.0136], ["N", 0.8329, 0.9994, 0.014], ["N", 0.6651, 0.1664, 0.0139], ["N", 0.8302, 0.4978, 0.0138], ["N", 0.9999, 0.8311, 0.0125], ["N", 0.9989, 0.3302, 0.0143], ["Ga", 0.1667, 0.6675, 0.0563], ["Ga", 0.3327, 1.0, 0.0548], ["Ga", 0.1674, 0.1672, 0.0548], ["Ga", 0.3332, 0.4989, 0.0554], ["Ga", 0.5012, 0.8349, 0.0552], ["Ga", 0.4991, 0.3328, 0.0549], ["Ga", 0.6657, 0.6665, 0.0552], ["Ga", 0.8332, 0.0004, 0.0552], ["Ga", 0.6667, 0.1665, 0.0549], ["Ga", 0.8322, 0.4994, 0.0555], ["Ga", 0.0007, 0.8332, 0.0547], ["Ga", 0.9997, 0.3318, 0.0554], ["N", 0.0, 0.5, 0.0689], ["N", 0.1667, 0.8333, 0.0689], ["N", 0.0, 0.0, 0.0689], ["N", 0.1667, 0.3333, 0.0689], ["N", 0.3333, 0.6667, 0.0689], ["N", 0.3333, 0.1667, 0.0689], ["N", 0.5, 0.5, 0.0689], ["N", 0.6667, 0.8333, 0.0689], ["N", 0.5, 0.0, 0.0689], ["N", 0.6667, 0.3333, 0.0689], ["N", 0.8333, 0.6667, 0.0689], ["N", 0.8333, 0.1667, 0.0689], ["Ga", 0.0, 0.5, 0.1106], ["Ga", 0.1667, 0.8333, 0.1106], ["Ga", 0.0, 0.0, 0.1106], ["Ga", 0.1667, 0.3333, 0.1106], ["Ga", 0.3333, 0.6667, 0.1106], ["Ga", 0.3333, 0.1667, 0.1106], ["Ga", 0.5, 0.5, 0.1106], ["Ga", 0.6667, 0.8333, 0.1106], ["Ga", 0.5, 0.0, 0.1106], ["Ga", 0.6667, 0.3333, 0.1106], ["Ga", 0.8333, 0.6667, 0.1106], ["Ga", 0.8333, 0.1667, 0.1106], ["N", 0.1667, 0.6667, 0.1242], ["N", 0.3333, 1.0, 0.1242], ["N", 0.1667, 0.1667, 0.1242], ["N", 0.3333, 0.5, 0.1242], ["N", 0.5, 0.8333, 0.1242], ["N", 0.5, 0.3333, 0.1242], ["N", 0.6667, 0.6667, 0.1242], ["N", 0.8333, 1.0, 0.1242], ["N", 0.6667, 0.1667, 0.1242], ["N", 0.8333, 0.5, 0.1242], ["N", 0.0, 0.8333, 0.1242], ["N", 1.0, 0.3333, 0.1242], ["Ga", 0.1667, 0.6667, 0.1658], ["Ga", 0.3333, 1.0, 0.1658], ["Ga", 0.1667, 0.1667, 0.1658], ["Ga", 0.3333, 0.5, 0.1658], ["Ga", 0.5, 0.8333, 0.1658], ["Ga", 0.5, 0.3333, 0.1658], ["Ga", 0.6667, 0.6667, 0.1658], ["Ga", 0.8333, 1.0, 0.1658], ["Ga", 0.6667, 0.1667, 0.1658], ["Ga", 0.8333, 0.5, 0.1658], ["Ga", 0.0, 0.8333, 0.1658], ["Ga", 1.0, 0.3333, 0.1658], ["N", 0.0, 0.5, 0.1795], ["N", 0.1667, 0.8333, 0.1795], ["N", 0.0, 0.0, 0.1795], ["N", 0.1667, 0.3333, 0.1795], ["N", 0.3333, 0.6667, 0.1795], ["N", 0.3333, 0.1667, 0.1795], ["N", 0.5, 0.5, 0.1795], ["N", 0.6667, 0.8333, 0.1795], ["N", 0.5, 0.0, 0.1795], ["N", 0.6667, 0.3333, 0.1795], ["N", 0.8333, 0.6667, 0.1795], ["N", 0.8333, 0.1667, 0.1795], ["Ga", 0.0, 0.5, 0.2211], ["Ga", 0.1667, 0.8333, 0.2211], ["Ga", 0.0, 0.0, 0.2211], ["Ga", 0.1667, 0.3333, 0.2211], ["Ga", 0.3333, 0.6667, 0.2211], ["Ga", 0.3333, 0.1667, 0.2211], ["Ga", 0.5, 0.5, 0.2211], ["Ga", 0.6667, 0.8333, 0.2211], ["Ga", 0.5, 0.0, 0.2211], ["Ga", 0.6667, 0.3333, 0.2211], ["Ga", 0.8333, 0.6667, 0.2211], ["Ga", 0.8333, 0.1667, 0.2211], ["N", 0.1667, 0.6667, 0.2347], ["N", 0.3333, 1.0, 0.2347], ["N", 0.1667, 0.1667, 0.2347], ["N", 0.3333, 0.5, 0.2347], ["N", 0.5, 0.8333, 0.2347], ["N", 0.5, 0.3333, 0.2347], ["N", 0.6667, 0.6667, 0.2347], ["N", 0.8333, 1.0, 0.2347], ["N", 0.6667, 0.1667, 0.2347], ["N", 0.8333, 0.5, 0.2347], ["N", 0.0, 0.8333, 0.2347], ["N", 1.0, 0.3333, 0.2347], ["H", 0.3333, 1.0, 0.2565], ["H", 0.1667, 0.1667, 0.2565], ["H", 0.3333, 0.5, 0.2565], ["H", 0.5, 0.8333, 0.2565], ["H", 0.6667, 0.6667, 0.2565], ["H", 0.6667, 0.1667, 0.2565], ["H", 0.8333, 0.5, 0.2565], ["H", 0.0, 0.8333, 0.2565], ["H", 1.0, 0.3333, 0.2565], ["N", 0.4579, 0.9551, 0.6383], ["O", 0.1687, 0.7848, 0.8442], ["Si", 0.9955, 0.863, 0.8917], ["Sc", 0.7115, 0.8735, 0.7215], ["Si", 0.713, 0.0424, 0.8305], ["O", 0.3631, 0.3025, 0.687], ["O", 0.2887, 0.3531, 0.7851], ["O", 0.9421, 0.6269, 0.6983], ["Sc", 0.3332, 0.4995, 0.9346], ["O", 0.4414, 0.4693, 0.7356], ["O", 0.5005, 0.4273, 0.857], ["O", 0.6138, 0.7003, 0.8701], ["Sc", 0.3309, 0.253, 0.8706], ["O", 0.6704, 0.8376, 0.9601], ["Sc", 0.8828, 0.3483, 0.8342], ["O", 0.3525, 0.1816, 0.7511], ["O", 0.0036, 0.5052, 0.6373], ["Si", 0.6944, 0.3103, 0.7216], ["Si", 0.422, 0.0882, 0.7409], ["O", 0.6486, 0.9873, 0.9128], ["O", 0.0084, 0.721, 0.9009], ["O", 0.3311, 0.6812, 0.8612], ["O", 0.3594, 0.8493, 0.9077], ["O", 0.7936, 0.8009, 0.6894], ["O", 0.6975, 0.314, 0.8629], ["Sc", 0.9515, 0.678, 0.8355], ["N", 0.8294, 0.2973, 0.736], ["Sc", 0.8322, 0.0104, 0.931], ["O", 0.3749, 0.1026, 0.8605], ["O", 0.5918, 0.5284, 0.6893], ["O", 0.4922, 0.4982, 0.9589], ["Sc", 0.1684, 0.4385, 0.7803], ["O", 0.6397, 0.3239, 0.9614], ["N", 0.3539, 0.9631, 0.8061], ["N", 0.3406, 0.5359, 0.6886], ["O", 0.0356, 0.0323, 0.6356], ["O", 0.5076, 0.8027, 0.7099], ["O", 0.232, 0.636, 0.7289], ["Sc", 0.1717, 0.4861, 0.6625], ["Sc", 0.6295, 0.9802, 0.6599], ["N", 0.6772, 0.8458, 0.6396], ["Sc", 0.1738, 0.6818, 0.8819], ["N", 0.8579, 0.8389, 0.9132], ["O", 0.5346, 0.1747, 0.7157], ["Sc", 0.8284, 0.4759, 0.89], ["O", 0.1386, 0.987, 0.9112], ["Si", 0.425, 0.457, 0.7019], ["N", 0.7889, 0.9818, 0.808], ["Sc", 0.1767, 0.1897, 0.7607], ["O", 0.1819, 0.3468, 0.6368], ["Sc", 0.6441, 0.4125, 0.826], ["Si", 0.6235, 0.5635, 0.8734], ["O", 0.5301, 0.4933, 0.6352], ["Sc", 0.6756, 0.6816, 0.9341], ["O", 0.0648, 0.053, 0.7907], ["Sc", 0.5112, 0.7934, 0.881], ["O", 0.0152, 0.6278, 0.7558], ["O", 0.3042, 0.9303, 0.7353], ["Sc", 0.1554, 0.164, 0.9353], ["Sc", 0.9898, 0.8191, 0.945], ["O", 0.3597, 0.1937, 0.6367], ["O", 0.0102, 0.8868, 0.858], ["Sc", 0.3323, 0.784, 0.8242], ["O", 0.6375, 0.5114, 0.9065], ["Sc", 0.2122, 0.9931, 0.8324], ["Si", 0.3482, 0.6825, 0.7022], ["Sc", 0.6665, 0.1744, 0.9396], ["O", 0.8386, 0.6711, 0.6369], ["Sc", 0.5337, 0.3396, 0.6595], ["O", 0.4879, 0.6754, 0.9187], ["O", 0.7662, 0.0341, 0.6942], ["Sc", 0.3307, 0.9859, 0.9318], ["Sc", 0.9975, 0.6725, 0.6574], ["O", 0.9895, 0.5159, 0.8648], ["Sc", 0.6694, 0.6729, 0.6552], ["O", 0.8447, 0.0336, 0.7485], ["O", 0.5388, 0.0991, 0.7644], ["N", 0.6712, 0.1516, 0.8122], ["O", 0.8443, 0.1476, 0.8516], ["Si", 0.1656, 0.6436, 0.9503], ["Sc", 0.5549, 0.1222, 0.8731], ["N", 0.1634, 0.7948, 0.9575], ["O", 0.03, 0.5082, 0.9647], ["Sc", 0.816, 0.1749, 0.7752], ["O", 0.9305, 0.7648, 0.8001], ["O", 0.7674, 0.5854, 0.8591], ["Sc", 0.4995, 0.3314, 0.936], ["O", 0.093, 0.3053, 0.7456], ["O", 0.005, 0.0013, 0.9612], ["N", 0.16, 0.8319, 0.6369], ["O", 0.8272, 0.3385, 0.9165], ["O", 0.4965, 0.2515, 0.8025], ["O", 0.0055, 0.3849, 0.6879], ["Sc", 0.999, 0.1372, 0.8247], ["Sc", 0.8301, 0.5843, 0.7774], ["Sc", 0.8683, 0.8951, 0.7812], ["O", 0.6914, 0.4409, 0.7398], ["O", 0.0466, 0.1329, 0.6887], ["N", 0.4848, 0.0026, 0.9596], ["O", 0.1645, 0.5638, 0.9202], ["Sc", 0.482, 0.3907, 0.7699], ["O", 0.0045, 0.1792, 0.9158], ["Sc", 0.2184, 0.7599, 0.7599], ["O", 0.18, 0.1664, 0.8447], ["Sc", 0.8864, 0.9952, 0.6636], ["Si", 0.3025, 0.8435, 0.6509], ["N", 0.8483, 0.4885, 0.8124], ["Sc", 0.984, 0.3318, 0.936], ["Sc", 0.8349, 0.3283, 0.6575], ["O", 0.68, 0.3333, 0.6343], ["O", 0.2559, 0.6532, 0.7913], ["O", 0.325, 0.1634, 0.9581], ["N", 0.8326, 0.1682, 0.9592], ["Sc", 0.9422, 0.2015, 0.7151], ["O", 0.1724, 0.3413, 0.9594], ["O", 0.5031, 0.1732, 0.9123], ["Sc", 0.5012, 0.8466, 0.9412], ["O", 0.5683, 0.948, 0.8504], ["O", 0.6344, 0.5273, 0.794], ["Sc", 0.7721, 0.6299, 0.7142], ["O", 0.7789, 0.7497, 0.7467], ["Si", 0.5091, 0.11, 0.7985], ["Sc", 0.1988, 0.1949, 0.6586], ["N", 0.8098, 0.1451, 0.6413], ["O", 0.8143, 0.6686, 0.9616], ["N", 0.2639, 0.716, 0.6742], ["O", 0.3246, 0.3281, 0.9124], ["N", 0.9925, 0.2997, 0.8029], ["O", 0.7196, 0.3576, 0.6878], ["Sc", 0.0029, 0.5113, 0.7221], ["O", 0.3169, 0.6605, 0.9632]]}, "definitions": "The barrier for holes is the channel's valence edge less the insulator's, and that for electrons is the insulator's conduction edge less the channel's. By our own rule, the glass's valence edge passes over one filled level for every 20 anions, which in oxides usually puts it 0.2 to 0.7 eV under the highest, and with nitrogen can put it further. Its conduction edge passes over up to as many empty levels that are spread over fewer than ten atoms.", "run_times": ["r²SCAN and HSE06 on the channel's crystal (4 atoms): 11 s on 16 vCPUs (Intel Xeon).", "melt, quench and vibrations of the glass with PET-MAD, 6 runs (110 atoms): 986 to 1,568 s each on 4 vCPUs (AMD EPYC, Intel Xeon).", "r²SCAN relaxation of the glass in the DFT code, 6 runs (110 atoms): 119 to 1,119 s each on 16 vCPUs (AMD EPYC, Intel Xeon).", "levels of the glass in the DFT code, once with HSE06 and twice with dielectric-dependent PBE0, 6 runs (110 atoms): 229 to 395 s each on 16 vCPUs (AMD EPYC, Intel Xeon).", "melt and quench of the insulator on the channel with PET-MAD, 10 runs (299 atoms): 839 to 1,743 s each on 16 vCPUs (AMD EPYC, Intel Xeon).", "r²SCAN relaxation of the stack in the DFT code, 10 runs (389 atoms): 345 to 870 s each on 16 vCPUs (AMD EPYC, Intel Xeon)."]}